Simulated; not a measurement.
{"material": "amorphous Sc₀.₉P₀.₁O₁.₆ on GaN", "family": "amorphous insulators on GaN and silicon carbide", "design": {"channel": "GaN", "host": "Sc", "guest": "P", "share": 0.1, "nitrogen": 0}, "what": "one cell of amorphous Sc₀.₉P₀.₁O₁.₆", "formula": "Sc36O64P4", "method": "Quenched from the melt with the learned potential PET-MAD, which also gave the vibrations, and relaxed with its cell in r²SCAN (our DFT code). The gap with vibrations is from one snapshot, so its difference from the gap at rest is noisy. A gap is at Γ. It passes over one filled level for every 20 anions, and up to as many empty ones that are spread over fewer than ten atoms. Our DFT code is version 0.2.0, and VASP is version 6.6.1, in our patched build r10. PET-MAD gives forces in two ways, as the gradient of its energy and by a quicker direct prediction, which needn't agree with it. This cell was quenched with the gradient, and the glasses in the method's own check against measurements with the direct forces. The optical permittivity is from r²SCAN in VASP.", "check_against_measurements": {"summary": "Barriers for holes were compared with 18 photoemission values from three groups, mostly of simple oxides on GaN. A change of insulator within one group's values was 0.63 eV off, against 1.03 eV for predicting no change, but among the metal oxides alone it was hardly better than predicting no change. Barriers for electrons failed the same check (1.6 eV off, no better than no change), and oxynitrides, the interface's own dipole and the other properties are unchecked.", "properties": {"barrier for holes": {"bar": "missed, with an error in a change of 0.63 eV, where 0.5 was allowed and predicting no change gives 1.03", "least_change_taken_as_resolved": "0.65 eV"}}, "failed": {"barrier for electrons": "an error in a change of 1.63 eV, against a bar of 0.50 and 1.60 for predicting no change"}}, "known_limit": "Against 12 measured cases on GaN and SiC, ten of this method's conduction edges were within about 0.8 eV, as often high as low. MgO's was about 3 eV too low, and that of an oxide of Al and Ti 1.5 eV too high. So a change in the barrier for electrons between insulators was no better than predicting none.", "caveats": ["By our own rule, a cell is partly crystallised if its cations' strongest Bragg peak is over half a perfect crystal's. Glassy ones have 0.15 to 0.4 of it, and some lie between.", "The hybrid's gaps of these glasses can miss those of real films by about 2 eV either way. Silica's is 9.9 eV against a measured 8.9 (Afanas'ev and Stesmans, 2000), and MgO's barriers on GaN are 2.3 eV for holes and 0.1 for electrons, against a measured 1.2 and 2.8 (Supardan and colleagues, 2019)."], "quench_ps": 14.4, "partly_crystallised": false, "density_g_cm3": 3.562, "optical_permittivity_zz": 3.911, "gap_ev": {"r2scan": 4.449, "hse06": 5.644, "dielectric_dependent_pbe0": 6.462, "dielectric_dependent_pbe0_with_vibrations": 6.067}, "cations": {"P": {"anions_around": 4.0, "median_bond_angstrom": 1.539}, "Sc": {"anions_around": 5.972, "median_bond_angstrom": 2.118}}, "largest_force_left_ev_angstrom": 0.042, "structure_from_learned_potential": {"lattice_angstrom": [[10.885, 0.0, 0.0], [0.0, 10.885, 0.0], [0.0, 0.0, 10.885]], "sites_fractional": [["O", 0.685, 0.9094, 0.7147], ["Sc", 0.2903, 0.3718, 0.2598], ["Sc", 0.4664, 0.6949, 0.9039], ["O", 0.0328, 0.9676, 0.413], ["Sc", 0.5034, 0.9569, 0.7898], ["O", 0.0332, 0.5946, 0.6398], ["O", 0.1468, 0.8597, 0.9], ["Sc", 0.8698, 0.8895, 0.1152], ["O", 0.8067, 0.7231, 0.0371], ["O", 0.8205, 0.8411, 0.2885], ["Sc", 0.2571, 0.9609, 0.0047], ["O", 0.4782, 0.1402, 0.4229], ["O", 0.7071, 0.4503, 0.0814], ["O", 0.8271, 0.7776, 0.5944], ["Sc", 0.0959, 0.4825, 0.7773], ["Sc", 0.581, 0.5335, 0.43], ["O", 0.1322, 0.105, 0.9993], ["O", 0.4467, 0.9716, 0.5915], ["Sc", 0.6721, 0.2422, 0.7616], ["O", 0.5121, 0.3947, 0.5305], ["O", 0.7448, 0.1598, 0.3427], ["Sc", 0.7666, 0.8153, 0.8724], ["O", 0.4114, 0.3214, 0.8511], ["Sc", 0.0847, 0.1285, 0.1723], ["O", 0.438, 0.057, 0.122], ["O", 0.6931, 0.9833, 0.1189], ["O", 0.1559, 0.405, 0.402], ["O", 0.832, 0.1897, 0.8298], ["O", 0.9338, 0.4198, 0.4631], ["O", 0.2739, 0.6962, 0.5723], ["Sc", 0.1583, 0.5734, 0.5111], ["Sc", 0.3144, 0.4344, 0.972], ["Sc", 0.5478, 0.4193, 0.1515], ["O", 0.6079, 0.1164, 0.8855], ["O", 0.6982, 0.5493, 0.6167], ["O", 0.4342, 0.4944, 0.2889], ["O", 0.3695, 0.7935, 0.0506], ["Sc", 0.1269, 0.8364, 0.3113], ["O", 0.6495, 0.2292, 0.1131], ["Sc", 0.0415, 0.4235, 0.081], ["Sc", 0.4565, 0.1802, 0.9747], ["O", 0.4501, 0.5517, 0.0298], ["O", 0.7536, 0.6248, 0.3842], ["O", 0.753, 0.2545, 0.5983], ["O", 0.6544, 0.3866, 0.3209], ["Sc", 0.878, 0.6088, 0.5352], ["P", 0.0312, 0.3342, 0.4104], ["O", 0.5584, 0.718, 0.2006], ["Sc", 0.2262, 0.7569, 0.7401], ["Sc", 0.7696, 0.1237, 0.9934], ["Sc", 0.7966, 0.5508, 0.9723], ["O", 0.2351, 0.4512, 0.6508], ["Sc", 0.6343, 0.2631, 0.4661], ["Sc", 0.0142, 0.9391, 0.788], ["O", 0.2802, 0.7296, 0.3217], ["Sc", 0.5297, 0.8779, 0.109], ["O", 0.7095, 0.9408, 0.4827], ["O", 0.5268, 0.7068, 0.4618], ["Sc", 0.0318, 0.2217, 0.8875], ["Sc", 0.8962, 0.6593, 0.2629], ["O", 0.2656, 0.9534, 0.4283], ["O", 0.2371, 0.1964, 0.2676], ["O", 0.5161, 0.9315, 0.302], ["O", 0.9782, 0.5347, 0.9432], ["Sc", 0.9239, 0.2119, 0.65], ["Sc", 0.0523, 0.7096, 0.964], ["O", 0.9086, 0.4973, 0.1816], ["O", 0.373, 0.0418, 0.8843], ["P", 0.4342, 0.1082, 0.5578], ["O", 0.062, 0.1119, 0.734], ["O", 0.9395, 0.7661, 0.828], ["Sc", 0.3382, 0.0431, 0.2847], ["Sc", 0.865, 0.0083, 0.3669], ["Sc", 0.1436, 0.0382, 0.5476], ["P", 0.6381, 0.5363, 0.743], ["Sc", 0.3835, 0.6538, 0.1871], ["Sc", 0.6446, 0.794, 0.3526], ["O", 0.877, 0.0012, 0.6261], ["O", 0.0246, 0.7695, 0.1501], ["O", 0.9871, 0.3459, 0.7451], ["O", 0.5799, 0.8437, 0.9279], ["Sc", 0.6087, 0.0941, 0.236], ["O", 0.1334, 0.8933, 0.6561], ["O", 0.2107, 0.4833, 0.1395], ["Sc", 0.3907, 0.371, 0.6715], ["O", 0.5258, 0.1774, 0.6429], ["O", 0.0405, 0.2172, 0.4922], ["O", 0.0178, 0.6683, 0.4009], ["O", 0.4972, 0.5415, 0.744], ["P", 0.7738, 0.9064, 0.6037], ["O", 0.9258, 0.0446, 0.1944], ["O", 0.307, 0.1632, 0.58], ["O", 0.1483, 0.3606, 0.9298], ["O", 0.1966, 0.9658, 0.1888], ["Sc", 0.802, 0.3348, 0.2054], ["O", 0.998, 0.2907, 0.2783], ["O", 0.863, 0.9656, 0.9384], ["Sc", 0.3747, 0.8067, 0.473], ["O", 0.3976, 0.802, 0.7752], ["O", 0.6896, 0.4233, 0.8123], ["O", 0.9289, 0.2648, 0.0525], ["O", 0.2084, 0.6161, 0.8727], ["O", 0.3974, 0.3185, 0.1028], ["O", 0.6778, 0.6416, 0.8338]]}, "structure_after_r2scan": {"lattice_angstrom": [[10.736, -0.072, -0.043], [-0.072, 11.062, -0.034], [-0.043, -0.034, 10.859]], "sites_fractional": [["O", 0.6898, 0.9423, 0.7161], ["Sc", 0.2959, 0.3796, 0.258], ["Sc", 0.4268, 0.6925, 0.8877], ["O", 0.0246, 0.9659, 0.4094], ["Sc", 0.4966, 0.95, 0.7902], ["O", 0.0461, 0.6098, 0.6626], ["O", 0.1781, 0.8498, 0.9173], ["Sc", 0.8755, 0.8845, 0.1041], ["O", 0.7696, 0.7367, 0.0388], ["O", 0.817, 0.8388, 0.2785], ["Sc", 0.287, 0.9537, 0.0255], ["O", 0.4633, 0.1349, 0.4191], ["O", 0.706, 0.4317, 0.0625], ["O", 0.8332, 0.7951, 0.6382], ["Sc", 0.1019, 0.4816, 0.789], ["Sc", 0.583, 0.5358, 0.4333], ["O", 0.1063, 0.0807, 0.978], ["O", 0.4479, 0.9784, 0.5925], ["Sc", 0.6661, 0.2274, 0.7456], ["O", 0.5113, 0.399, 0.5261], ["O", 0.7251, 0.1496, 0.3329], ["Sc", 0.7773, 0.8046, 0.8477], ["O", 0.4098, 0.3236, 0.8585], ["Sc", 0.0671, 0.1302, 0.151], ["O", 0.4219, 0.0785, 0.1386], ["O", 0.6904, 0.9669, 0.0887], ["O", 0.1597, 0.404, 0.3985], ["O", 0.8314, 0.1916, 0.8217], ["O", 0.9542, 0.4378, 0.4858], ["O", 0.2613, 0.6974, 0.5662], ["Sc", 0.1555, 0.5612, 0.5193], ["Sc", 0.3214, 0.4353, 0.9775], ["Sc", 0.554, 0.4672, 0.1534], ["O", 0.6023, 0.1123, 0.8744], ["O", 0.7034, 0.5512, 0.6122], ["O", 0.4267, 0.5032, 0.3014], ["O", 0.3914, 0.7938, 0.0595], ["Sc", 0.1298, 0.8446, 0.3176], ["O", 0.6551, 0.2044, 0.0983], ["Sc", 0.0426, 0.4243, 0.0931], ["Sc", 0.4675, 0.1886, 0.9836], ["O", 0.4508, 0.5634, 0.0257], ["O", 0.7649, 0.6325, 0.4027], ["O", 0.7464, 0.2461, 0.5819], ["O", 0.6578, 0.392, 0.3138], ["Sc", 0.8839, 0.6237, 0.5532], ["P", 0.0276, 0.3436, 0.413], ["O", 0.5786, 0.6632, 0.2109], ["Sc", 0.1971, 0.7511, 0.7302], ["Sc", 0.762, 0.1082, 0.9754], ["Sc", 0.8128, 0.5621, 0.0024], ["O", 0.2418, 0.4526, 0.6575], ["Sc", 0.6246, 0.2618, 0.4497], ["Sc", 0.0432, 0.9551, 0.8389], ["O", 0.283, 0.74, 0.3214], ["Sc", 0.5892, 0.8115, 0.0898], ["O", 0.7071, 0.9168, 0.4826], ["O", 0.5211, 0.7048, 0.4676], ["Sc", 0.028, 0.2281, 0.8826], ["Sc", 0.9017, 0.6647, 0.2777], ["O", 0.2588, 0.951, 0.4285], ["O", 0.2136, 0.2115, 0.2465], ["O", 0.5408, 0.898, 0.2686], ["O", 0.9938, 0.538, 0.9529], ["Sc", 0.9209, 0.2181, 0.6438], ["Sc", 0.0876, 0.703, 0.9851], ["O", 0.9008, 0.5174, 0.1711], ["O", 0.3794, 0.0422, 0.8977], ["P", 0.4188, 0.1089, 0.5559], ["O", 0.0542, 0.1145, 0.7307], ["O", 0.9643, 0.7672, 0.8697], ["Sc", 0.3125, 0.0684, 0.2901], ["Sc", 0.8541, 0.0065, 0.3658], ["Sc", 0.1222, 0.0321, 0.5583], ["P", 0.6484, 0.5327, 0.7409], ["Sc", 0.378, 0.6573, 0.1967], ["Sc", 0.6474, 0.7816, 0.3585], ["O", 0.873, 0.0211, 0.5894], ["O", 0.0248, 0.7666, 0.1551], ["O", 0.9913, 0.3506, 0.744], ["O", 0.5807, 0.8143, 0.8966], ["Sc", 0.599, 0.0642, 0.215], ["O", 0.1164, 0.8968, 0.6731], ["O", 0.2151, 0.4981, 0.1435], ["Sc", 0.4073, 0.3864, 0.6817], ["O", 0.5012, 0.1931, 0.638], ["O", 0.032, 0.2231, 0.4843], ["O", 0.0211, 0.6748, 0.4174], ["O", 0.5086, 0.5654, 0.7479], ["P", 0.7761, 0.9199, 0.6067], ["O", 0.9128, 0.0442, 0.1894], ["O", 0.285, 0.1473, 0.5703], ["O", 0.1501, 0.3593, 0.9413], ["O", 0.1865, 0.9735, 0.189], ["Sc", 0.7839, 0.3147, 0.1921], ["O", 0.975, 0.3148, 0.2833], ["O", 0.8649, 0.9605, 0.9245], ["Sc", 0.3718, 0.809, 0.4828], ["O", 0.3758, 0.8097, 0.7597], ["O", 0.655, 0.4018, 0.7814], ["O", 0.941, 0.2623, 0.0561], ["O", 0.236, 0.6118, 0.8771], ["O", 0.4132, 0.3371, 0.111], ["O", 0.7293, 0.6115, 0.8295]]}, "run_times": ["r²SCAN and HSE06 on the channel's crystal in our DFT code (4 atoms): 11 s on 16 vCPUs (Intel Xeon).", "melt and quench of the insulator on the channel with PET-MAD, 10 runs (286 atoms): 876 to 4,459 s each on 16 vCPUs (AMD EPYC, Intel Xeon).", "r²SCAN relaxation of the stack in our DFT code, 10 runs (376 atoms): 408 to 824 s each on 16 vCPUs (AMD EPYC, Intel Xeon).", "melt, quench and vibrations of the glass with PET-MAD, on its energy's gradient, 6 runs (104 atoms): 3,085 to 3,233 s each on 4 vCPUs (AMD EPYC).", "r²SCAN relaxation of the glass in our DFT code, 6 runs (104 atoms): 100 to 239 s each on 16 vCPUs (AMD EPYC).", "levels of the glass in our DFT code, once with HSE06 and twice with dielectric-dependent PBE0, 6 runs (104 atoms): 228 to 340 s each on 16 vCPUs (AMD EPYC, Intel Xeon)."]}